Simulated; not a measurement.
{"formula": "LaCo2PN", "space_group": "Cmcm", "property": "orbital make-up of the electronic states", "method": {"name": "r²SCAN, with Löwdin's projections of the states", "program": "our DFT code", "known_error": "In our tests on 61 crystals, our DFT code and VASP agreed within 0.05 eV on a centre and 1 point on a share nine times in ten, but another choice of orbitals often changes a share by 10 to 60% of itself, and typically moves a centre by 0.1 eV, or by 0.3 for an early metal's d and 0.7 for a metal's p."}, "notes": ["Our DFT code projects the states on free atoms' orbitals, made orthogonal by Löwdin's method, and our own script averages over energy, so counts and shares are approximate.", "A shell's centre is the mean energy of the middle 80% of its filled states, over all its element's atoms, and its marks are the means around their 10% and 90% points. Its count includes its share of the bonds, so a formally empty shell has one too.", "What a shell has below the lowest energy that is counted, as in the 2s bands of N, O and F, is left out, so its count can be short.", "Energies are from the Fermi level, and states are counted down to −12 eV. A shell may have gaps between its marks, so its centre is a mean and needn't be a level. Weight in a distant band can pull a mark far out, and the centre too.", "Densities of states are of both spins, and are converged to about 5%, except beside narrow peaks and in dips. Those at the Fermi level are averaged over about 0.1 eV, so beside a steep edge they take in its tail.", "The rest of the states lies in shells that aren't named, such as most elements' outer s, or in no orbital, as between the atoms. Most metals' empty p shells aren't projected on, so their neighbours' counts and shares take in part of that weight.", "The d shell of La is wide enough to take in part of the neighbours' states, so its weight in the filled states and at the Fermi level can be too high.", "The f shell of La is empty in the free atom, so its count is mixed in from other states, and its weight in the filled states and at the Fermi level depends much on the projection.", "The remaining notes are on the crystal's structure and ground state.", "r²SCAN can give a metal moments that are too large, or that the real one lacks, and can choose the wrong order.", "r²SCAN puts the magnetic metals Cr, Fe and Co too low in energy beside many of their compounds, so this crystal's energy above the hull may be too high."], "caution": "The crystal's structure or ground state is in some doubt; see the notes after the results.", "values": {"filled_shells": {"La 5d": {"electrons_per_atom": 1.9, "centre_eV": -3.34, "lower_mark_eV": -7.0, "upper_mark_eV": -1.0}, "La 4f": {"electrons_per_atom": 0.3, "centre_eV": -2.18, "lower_mark_eV": -5.2, "upper_mark_eV": -0.3}, "Co 3d": {"electrons_per_atom": 7.7, "centre_eV": -2.42, "lower_mark_eV": -4.8, "upper_mark_eV": -0.7}, "P 3p": {"electrons_per_atom": 3.7, "centre_eV": -4.66, "lower_mark_eV": -6.5, "upper_mark_eV": -1.9}, "N 2p": {"electrons_per_atom": 4.0, "centre_eV": -3.66, "lower_mark_eV": -5.5, "upper_mark_eV": -1.1}}, "states_at_the_fermi_level_per_eV_per_atom": 0.59, "mean_states_per_eV_per_atom_in_ranges_from_the_fermi_level": {"−1.5 to 0 eV": 0.83, "−0.3 to 0 eV": 0.59, "0 to 0.3 eV": 0.6, "0 to 1.5 eV": 0.63}, "shares_at_the_fermi_level_percent": {"Co 3d": 70, "N 2p": 10, "P 3p": 7, "La 5d": 5, "La 4f": 3, "the rest": 4}, "states_at_the_fermi_level_per_eV_per_atom_of_its_element": {"La 5d": 0.15, "La 4f": 0.096, "Co 3d": 1.03, "P 3p": 0.2, "N 2p": 0.31}}, "structure": {"cell": {"a": 3.672, "b": 10.954, "c": 6.835}, "sites": [["La", "4c", 0, 0.4585, 0.25], ["Co", "8f", 0, 0.1739, 0.0526], ["P", "4c", 0, 0.7305, 0.25], ["N", "4a", 0, 0, 0]], "relaxed_in": "r²SCAN", "starting_structure": "a calculated one from the Alexandria database"}, "ground_state": {"method": "r²SCAN", "program": "our DFT code", "energy_above_hull_meV_per_atom": 157, "magnetic_order": "antiferromagnetic"}, "notes_on_the_results": {"notes": ["Within 1.5 eV of the Fermi level the density of states, per eV and atom and averaged over about 0.1 eV, is highest (1.19) at −1.05 eV. Within 1.5 eV of the Fermi level it is lowest (0.38) at the upper end of that range.", "The remaining notes are on the crystal's structure and ground state.", "Against the structure on which the magnetic orders were first compared, the lowest one's relaxation strains the crystal by up to 1.2% and shifts atoms by up to 0.05 Å."]}, "run_times": {"this_property": ["Our DFT code, r²SCAN single point with density of states (10 atoms, 500 k-points, 3,610-point k-mesh for the density of states, spin-polarised): 2.2 min on 16 vCPUs (Intel Xeon)."]}}